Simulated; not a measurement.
{"step": "TiI2* + H* → TiI* + HI*", "face": "Al₃Ti(110)", "about": "Part of a network of reactions for the thermal atomic layer deposition of Al3Ti on itself. The slab was cut from the crystal at rev-vdW-DF2's lattice (a = 3.833, c = 8.610 Å), and is 8.1 Å thick, with its lowest 57% of atoms held and Al outermost. In rev-vdW-DF2 it had the lowest surface energy of 23 endings of 9 low-index faces that aren't polar, each in its smallest cell, at chemical potentials midway between those of the film's equilibria with its two neighbouring solids. In rev-vdW-DF2's tests of this slab with Cl, CO and an adatom, a finer k-mesh than the energies' moved an energy of adsorption by up to 0.03 eV (1.9%), a wider cell (where the site was the same) by 0.007 eV (0.5%), and more held layers by 0.07 eV (4.5%), where the percentages are of those energies' mean size.", "method": "Plane-wave PAW DFT in our DFT code. rev-vdW-DF2 made the structures and vibrations, from starts that learned potentials proposed, and r²SCAN+rVV10, optB88-vdW and RPBE are single points on those structures. optB88-vdW is close kin to rev-vdW-DF2, so their agreement shows little, and RPBE has no dispersion, so it binds large fragments too weakly. A star marks what is adsorbed. Each fragment is alone in its cell on a clean face, where a film that grows is crowded and rough. Energies are electronic, with no zero-point energy unless they say so. The slab is Al66Ti18, with its lowest 48 atoms held, in a cell of 1.40 nm² by 25 Å, with a dipole correction. Its k-mesh is 2×2 shifted for structures and 3×3 shifted for energies, which are extrapolated from a Gaussian smearing of 0.2 eV. Each energy had a search for lower electronic states. rev-vdW-DF2's also tested for a magnet, and the other methods have spin only where it found one. Wavenumbers are with the slab held still, so by the reduced mass the stretch of a bond to one of its atoms is too low, by up to about half where that atom is much the lighter. Reactants and products are each at their lowest found, and apart, from runs that aren't among those timed here. Atoms count as bonded within 1.22 times the sum of their covalent radii plus 0.1 Å, and hollows of different stacking aren't told apart.", "search": "The learned potential PET-MAD began 36 scans and 80 guesses with the bonds half made, and refined the lowest, which it also tried at 24 other places. Another learned potential climbed from 32 copies of the lowest tops. DFT tried 2 of the lowest paths, and a lower one may exist. Moves between sites and conformers are taken to be faster than the step. One calculator jumped between all these structures, which is the likely cause of any warning on its trajectory's energy.", "known_errors": ["Against 15 barriers of small molecules on Ru, Rh, Ir and NiAl, derived from measurements (three are those of functionals that match molecular beams, one of them RPBE), the mean absolute error was 0.41 eV (46% of the mean size) in rev-vdW-DF2, 0.50 (55%) in r²SCAN+rVV10, 0.35 (39%) in optB88-vdW and 0.16 (18%) in RPBE. On average rev-vdW-DF2 put the 7 from the gas 0.56 eV (77%) too low, the 5 splittings on the surface 0.29 eV (31%) too low and the 3 recombinations 0.28 eV (22%) too high. In rev-vdW-DF2, 29 differences between them of over 0.2 eV (0.87 on average) were 58% off, and 86% had the right sign. So rev-vdW-DF2 missed our pass mark (0.2 eV and 25%, with differences under 50% off and 85% right in sign). RPBE met it. Trends between faces are barely tested. No measured case had a halogen, a precursor or a large ligand, or was on Mo or a silicide.", "In all 26 whole reactions that were checked against tabulated enthalpies (of metal halides, carbonyls and RuO₄), all four methods put the way from the gaseous precursor to the film too far uphill, by a mean 1.6 to 1.9 eV a molecule (47% to 57% of the mean size). Their spread doesn't show this error, and how it's shared among the steps is unknown.", "A random 162 steps were searched again on PET-MAD alone, about three times as hard and from another seed. In rev-vdW-DF2 its top was over 0.1 eV lower (about 14% of a typical barrier) in 24, and that much higher in 11. Only 10 of the lower ones were converged saddles that lead to the products, and those were at most 0.5 eV lower.", "As a test of the program alone, VASP made r²SCAN+rVV10 single points on the same structures for 1099 steps of smaller fragments without spin. Its barriers differed from our DFT code's by a mean 0.004 eV (0.6% of their mean size), and by at most 0.03."], "outcome": "On the lowest proposed path DFT couldn't converge this step's saddle, so the barrier is only an estimate, which may be too high or too low. The top is no stationary point: DFT relaxed it with its reacting coordinates held where PET-MAD's path was highest, and with springs on any other bond within the adsorbate that was about to part. ", "reaction_energy_eV": {"rev-vdW-DF2": 2.0, "r²SCAN+rVV10": 2.06, "optB88-vdW": 2.0, "RPBE": 1.61, "range": "0.45 eV, 23% of their mean size (0.06 eV without RPBE)", "signs": "agree"}, "in_rev-vdW-DF2": {"apart": {"TiI2*": "Ti to 4 Al and 1 Ti; I to 1 Al (×2)", "H*": "H to 2 Al and 1 Ti", "TiI*": "Ti to 5 Al", "HI*": "no bond to the slab"}, "at_the_top": {"bonds_to_the_slab_Å": {"Ti1–Al(s)": [2.62, 2.78, 2.79, 2.79, 2.79]}, "own_bonds_Å": {"Ti1–I2": 2.58, "I3–H4": 1.76}, "bader_charge_e": 0.16, "bader_charges_e": {"Ti1": 0.95, "I2": -0.53, "I3": -0.15, "H4": -0.11}, "work_function_eV": {"clean": 4.3, "with_it": 4.86}, "moment_of_the_cell_μB": 0.61, "largest_move_of_a_slab_atom_Å": 0.27, "wavenumbers_cm-1": "23i 11i 9 12 19 88 117 185 295 317 441 1055", "structure_Å": "Ti1 0.00 0.00 1.25; I2 0.01 0.02 3.83; I3 5.42 4.09 2.91; H4 5.41 5.04 1.43; Al(s) 0.01 0.01 -1.37; Al(s) 1.33 -2.13 0.05; Al(s) -1.32 2.15 0.05; Al(s) -1.32 -2.13 0.05; Al(s) 1.33 2.14 0.06"}}, "run_times": ["a search for a fragment's poses with the learned potential PET-MAD (87 atoms): 354 s on 16 vCPUs (AMD EPYC).", "a search for a step's saddles with the learned potential PET-MAD (88 atoms): 1,943 s on 16 vCPUs (Intel Xeon).", "rev-vdW-DF2 search for a saddle and its ends in our DFT code, with the learned potential PET-MAD choosing the steps (88 atoms): 3,684 s on 16 vCPUs (AMD EPYC).", "rev-vdW-DF2 relaxation of a slab in our DFT code (84 atoms): 22 s on 16 vCPUs (AMD EPYC).", "rev-vdW-DF2 single point on a slab in our DFT code, with a search for lower electronic states, 3 runs (84 to 88 atoms): 16 to 228 s each on 16 vCPUs (AMD EPYC).", "r²SCAN+rVV10 single point on a slab in our DFT code, with a search for lower electronic states, 2 runs (84 to 88 atoms): 87 to 1,330 s each on 16 vCPUs (AMD EPYC, Intel Xeon).", "optB88-vdW single point on a slab in our DFT code, with a search for lower electronic states, 2 runs (84 to 88 atoms): 23 to 292 s each on 16 vCPUs (AMD EPYC, Intel Xeon).", "RPBE single point on a slab in our DFT code, with a search for lower electronic states, 2 runs (84 to 88 atoms): 21 to 307 s each on 16 vCPUs (AMD EPYC).", "searches for saddles and their ends with a learned potential, and not DFT (88 atoms): 22 s on one shared H100.", "rev-vdW-DF2 force constants of an adsorbate by finite differences in our DFT code (88 atoms): 1,333 s on 16 vCPUs (Intel Xeon)."]}